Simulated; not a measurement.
{"formula": "FrLi3S2", "space_group": "C2/m", "property": "refractive index and optical absorption", "method": {"name": "r²SCAN by independent particles, moved to HSE06's gap, without excitons, local fields, phonons or spin–orbit coupling", "program": "dft", "known_error": "In our tests on 54 crystals with direct gaps over 1.2 eV, it missed the refractive index measured below the gap by 3% on average, while Abbe numbers were about a quarter too high, and absorption near the edge was often only half the measured."}, "notes": ["The onsets share the error of HSE06's gap. In our tests on 150 semiconductors to which it gave 1 to 4 eV, HSE06 missed the measured gap by 0.3 eV on average, and was up to about 1 eV too narrow in ionic ones.", "The remaining notes are on the crystal's structure and ground state.", "Nearly all the compounds of Fr from which the hull is built are copies of like elements' compounds, so a missing competing phase is likelier than usual.", "The gap in r²SCAN is typically 20 to 30% too narrow, by our tests."], "values": {"refractive_index_at_long_wavelengths": 1.95, "electronic_permittivity": 3.81, "refractive_index_at_589_nm": 2.02, "refractive_index_at_589_nm_by_polarisation": {"along b": 2.0, "nearly perpendicular to the bc plane": 2.01, "at 8° from c": 2.04}, "birefringence_at_long_wavelengths": 0.031, "birefringence_at_589_nm": 0.041, "abbe_number": 20, "onset_of_direct_absorption_at_1_per_μm_eV": 3.84, "onset_above_band_gap_eV": 0.08, "onset_of_direct_absorption_at_10_per_μm_eV": 4.55, "direct_absorption_at_589_nm_per_μm": 0, "efficiency_of_an_ideal_solar_cell_0.5_μm_thick_by_direct_absorption_percent": 0.2}, "structure": {"cell": {"a": 16.196, "b": 4.216, "c": 8.546, "beta": 112.04}, "sites": [["Fr", "4i", 0.1352, 0, 0.0418], ["Li", "4i", 0.0619, 0, 0.3913], ["Li", "4i", 0.311, 0, 0.5437], ["Li", "4i", 0.4061, 0, 0.3752], ["S", "4i", 0.1894, 0, 0.6414], ["S", "4i", 0.4726, 0, 0.7185]], "relaxed_in": "r²SCAN", "starting_structure": "a guess, made by putting other elements into another crystal's structure, with its cell estimated from like compounds, by learned potentials and a fit to DFT's volumes"}, "ground_state": {"method": "r²SCAN", "program": "dft", "energy_above_hull_meV_per_atom": 23, "magnetic_order": "none"}, "notes_on_the_results": {"notes": ["Every transition is moved up by 0.36 eV, which makes the least direct gap 3.76 eV, as in HSE06. That is also its band gap.", "The transition across r²SCAN's least direct gap, at Γ, is allowed: its Kane energy 2|p|²/m is 2.59 eV, as a mean over polarisations.", "Some polarisation reaches 1 per μm at 3.77 eV, and at 4.25 eV all of them do, a spread of 0.48 eV. The first polarisation lies at 36° from c and the last at 11° from a, 86° apart.", "Up to 11 eV, the mean ε₂, smoothed by 0.1 eV, has peaks of 5.3 at 5.9 eV, 5.5 at 6.6 eV and 5.4 at 7.6 eV."]}, "run_times": {"this_property": ["HSE06 single point with band energies (12 atoms, 30 k-points, bands at 6 k-points): 10 s on 16 vCPUs (Intel Xeon).", "r²SCAN single point with independent-particle optics, 2 runs (12 atoms, 80 k-points): 16 s (1 k-point for the optics, 24 empty bands) and 5.4 min (51 empty bands, k·p interpolation between the k-points) on 4 vCPUs (Intel Xeon).", "Together these used 25 vCPU-minutes."]}}